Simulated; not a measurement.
{"formula": "CsZr2(PO4)3", "space_group": "R-3c", "property": "relaxed structure and formation energy", "method": {"name": "r²SCAN", "program": "dft", "known_error": "On oxides and halides in our tests, it missed measured formation enthalpies by 0.07 eV per atom and volumes by 1% on average. Its competing phases and elements may have used any of our builds. Put on one zero, their energies agreed within 0.13 meV per atom in nine of ten, but about one magnetic run in fifty ended in another state."}, "notes": ["The hull is built from a list of measured and predicted phases of these elements, in the same method. Most of those were relaxed by a learned potential and then loosely by DFT, which in a few left the potential's cell as it was.", "In our tests the cohesive energies of 22 transition metals missed by 0.4 eV per atom on average, and a compound carries its elements' errors in proportion.", "A label such as O1 counts that element's sites, in the structure's order.", "The formation energy is relative to bcc Cs, ω-Zr (lower in r²SCAN than its usual form), black P (measured enthalpies usually start from red P or else from white P, which lies higher) and O₂ molecules.", "Our list of phases has no other structure of this formula, so none was compared.", "The gap in r²SCAN is typically 20 to 30% too narrow, by our tests."], "values": {"formation_energy_eV_per_atom": -2.97, "energy_above_hull_meV_per_atom": 0, "cohesive_energy_eV_per_atom": 6.1, "band_gap_eV": 5.19, "gap_is_direct": false, "least_direct_gap_eV": 5.2, "density_g_per_cm3": 3.7, "volume_Å3_per_atom": 14.95, "magnetic_order": "none", "dimensions_of_bonding": 3, "is_polar": false, "nearest_neighbours_Å": {"P–O": 1.53, "Zr–O": 2.08, "Cs–O": 3.09}, "neighbours": {"Cs": "12 O (6 at 3.09 and 6 at 3.49 Å) [6 more O at 4.09 Å]", "Zr": "6 O at 2.08 Å [ZrO₆ octahedron, angles 87 to 99°]", "P": "4 O (2 at 1.53 and 2 at 1.54 Å)", "O1": "1 P at 1.54 Å, 1 Zr at 2.08 Å (P–O–Zr 162°) and 1 Cs at 3.09 Å", "O2": "1 P at 1.53 Å, 1 Zr at 2.08 Å (P–O–Zr 143°) and 1 Cs at 3.49 Å"}, "shortest_distances_of_other_pairs_Å": {"Cs–P": 3.75, "Cs–Zr": 3.84}, "lowest_mixture_of_other_formulas": [{"formula": "Zr2O(PO4)2", "space_group": "Cmce", "share_of_atoms": 0.361, "formation_energy_eV_per_atom": -3.089, "structure_is_from": "the Materials Project"}, {"formula": "Cs2Zr(PO4)2", "space_group": "P-3", "share_of_atoms": 0.361, "formation_energy_eV_per_atom": -2.819, "structure_is_from": "OQMD"}, {"formula": "ZrP2O7", "space_group": "P2_1/c", "share_of_atoms": 0.278, "formation_energy_eV_per_atom": -2.859, "structure_is_by_analogy": true}], "energy_above_that_mixture_meV_per_atom": -42}, "measured": ["Measured at an unlisted temperature: a = 8.576 Å and c = 24.906 Å (Kristallografiya 49, 829, 2004; COD 1537339). The relaxed volume is 1.8% larger. In the measured cell, the relaxed fractional coordinates put every atom within 0.20 Å of its measured place.", "Measured: density 3.72 g/cm³ (single crystal, directly measured density).", "Measured: density 3.75 g/cm³ (single crystal, X-ray density, X-ray diffraction).", "Measured: volume 14.69 Å³/atom (diffraction)."], "structure": {"cell": {"a": 8.619, "c": 25.093}, "sites": [["Cs", "6b", 0, 0, 0], ["Zr", "12c", 0, 0, 0.1531], ["P", "18e", 0.2823, 0, 0.25], ["O", "36f", 0.0262, 0.2051, 0.8965], ["O", "36f", 0.0674, 0.2177, 0.2032]], "relaxed_in": "r²SCAN", "before_relaxation": {"source": "a measured one from the Crystallography Open Database", "space_group": "R-3c", "cell": {"a": 8.576, "c": 24.906}, "sites": [["Cs", "6b", 0, 0, 0], ["Zr", "12c", 0, 0, 0.1546], ["P", "18e", 0.285, 0, 0.25], ["O", "36f", 0.0273, 0.1997, 0.9035], ["O", "36f", 0.045, 0.212, 0.1993]]}}, "notes_on_the_results": {"notes": ["DFT reaches this structure both by itself and after a learned potential has taken the relaxation's first steps. No distortion of lower symmetry was looked for, except any that an order of spins or orbitals brings, so the crystal may be unstable against one.", "Through its 6 O, Zr shares corners with 6 P. Through its 4 O, P shares corners with 4 Zr. That count leaves out Cs.", "The relaxed crystal is itself among the listed phases, one from the Materials Project, and the Materials Project or the COD lists a sample in its space group.", "No moments survive from a start with parallel spins.", "The band gap is indirect, from Γ to a point near k = (0, 0, 0.7). At their nearest, the two edges' k-points lie 0.18 Å⁻¹ apart. The least direct gap lies at a point near k = (0, 0, 0.61). Here k is in the reciprocal axes of the conventional cell."]}, "run_times": {"relaxation_and_ground_state": ["The learned potential PET-MAD, first guess at the structure, which DFT may not use (36 atoms): 16 s on 4 vCPUs (AMD EPYC).", "r²SCAN single point, 3 runs (36 atoms): from 9 s (25 k-points, spin-polarised) to 13 s (108 k-points) on 16 vCPUs (AMD EPYC), summing to 31 s.", "r²SCAN relaxation, 2 runs (36 atoms): 7 s (16 k-points, 7 steps) and 9 s (25 k-points, 4 steps) on 16 vCPUs (AMD EPYC).", "r²SCAN single point with band energies, 2 runs (36 atoms, 25 k-points): 11 s (bands at 11 k-points) and 15 s (bands at 29 k-points) on 16 vCPUs (AMD EPYC).", "Together these used 21 vCPU-minutes."]}}